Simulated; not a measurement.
{"material": "Ga0.75Sc0.25N with Y on 2.08% of the cation sites, stress-free", "series": ["Wurtzites with 1 Y on cation sites, in a cell of 48 formula units, stress-free: the host changes", "Ga0.75Sc0.25N with 1 X on cation sites, in a cell of 48 formula units, stress-free: the element X changes", "Ga0.75Sc0.25N with n Y on cation sites, in a cell of 48 formula units, stress-free: the number n changes"], "method": "Plane-wave PAW DFT in our DFT code, with static nuclei, in a neutral periodic cell of 48 formula units, Ga35Sc12YN48. Structures were searched with the learned potential PET-MAD, which also proposed the steps, and relaxed on r²SCAN+rVV10's forces at the k-point (¼, ¼, ¼). Values in r²SCAN, PBEsol and LDA are each relaxed again in that functional, on its own lattice, and HSE06's are single points on the r²SCAN+rVV10 structures. Energies, gaps and charges are taken on four k-points that include Γ, after a search for lower electronic states, which also tries spin in the main method, and in the others if the gap is narrow. A gap is between the last filled and the first empty level there, a defect's included. The smooth cutoff is centred at 570 eV, or 510 eV in HSE06. The cell's size and c/a are free, and it keeps its hexagonal or cubic shape. The cations are in one fixed quasi-random arrangement. Coordinations are Hoppe's effective ones, with their weighted bond lengths. The layered structure is the wurtzite's own cell, relaxed with each column's mean buckling held at zero, so it needn't be a minimum. Rock salt and zinc blende have a quasi-random arrangement of their own. Two cells' levels are lined up by the mean electrostatic potential at their N atoms. There is no vibrational, surface or interface energy.", "known_errors": ["The checks against measurements give mean differences, for r²SCAN+rVV10 unless another method is named. Our marks were set beforehand. A value's is in brackets, and changes between compositions or stresses have to be within 50% of their size, with 80% going the right way.", "The lattice constant a, against AlScN and GaScN films: 0.8% off on 13 values (mark 1%); the changes are 31% off; 9 of 9 go the right way. This met our marks.", "The ratio c/a, against AlScN, AlBN, GaScN and ZnMgO films: 0.9% off on 20 values (mark 1.5%); the changes are 33% off; 12 of 12 go the right way. This met our marks.", "The HSE06 gap, against AlScN, AlBN, AlYN and ZnMgO films: 12% off on 13 values (mark 10%); the changes are 39% off; 7 of 8 go the right way. This missed our marks.", "The dopant's share past which rock salt is lower than wurtzite, against where it first appears in films: 33% off on 4 values (mark 25%). This missed our marks. It's 49% against 35 to 40% in AlScN, 37% against 58% in ZnMgO, and 19% against 30% in AlCrN.", "Other dopants weren't checked, nor the effects of vacancies or strain.", "VASP's r²SCAN+rVV10 differs by 1% on 7 energies (of 339 meV per formula unit on average).", "In undoped crystals, on 33 energies (of 350 meV per formula unit on average), the differences from the RPA are 3% for r²SCAN+rVV10, 5% for r²SCAN, 9% for PBEsol, 6% for LDA and 4% for HSE06.", "A doped cell's stress-free phases are searched twice, the second time harder. So a lower form may remain.", "Another quasi-random arrangement of the dopants changed 36 energies between phases by 5% on average, and 27 meV per formula unit at most."], "energy_over_the_wurtzite_phase_meV_per_formula_unit": {"layered hexagonal (held flat)": {"r²SCAN+rVV10": 257.8, "r²SCAN": 268.4, "PBEsol": 237.2, "LDA": 240.6, "HSE06": 265.7, "methods_agree_on_the_sign": "yes"}, "rock salt": {"r²SCAN+rVV10": 455.2, "r²SCAN": 511.1, "PBEsol": 428.8, "LDA": 425.5, "HSE06": 518.6, "methods_agree_on_the_sign": "yes"}, "zinc blende": {"r²SCAN+rVV10": 58.6, "r²SCAN": 58.1, "PBEsol": 53.0, "LDA": 53.7, "HSE06": 62.9, "methods_agree_on_the_sign": "yes"}}, "lowest_of_these": {"r²SCAN+rVV10": "wurtzite", "r²SCAN": "wurtzite", "PBEsol": "wurtzite", "LDA": "wurtzite", "HSE06": "wurtzite"}, "changes": {"from": "GaN with Sc on 25% of the cation sites, stress-free", "the layered hexagonal (held flat) phase's energy over the wurtzite phase's, in meV per formula unit": {"r²SCAN+rVV10": -10.4, "r²SCAN": -10.4, "PBEsol": -11.1, "LDA": -11.5, "HSE06": -10.4, "methods_agree_on_the_sign": "yes"}, "the rock salt phase's energy over the wurtzite phase's, in meV per formula unit": {"r²SCAN+rVV10": -17.2, "r²SCAN": -17.7, "PBEsol": -18.0, "LDA": -18.1, "HSE06": -18.2, "methods_agree_on_the_sign": "yes"}, "the zinc blende phase's energy over the wurtzite phase's, in meV per formula unit": {"r²SCAN+rVV10": 6.7, "r²SCAN": 6.5, "PBEsol": 6.2, "LDA": 6.6, "HSE06": 6.3, "methods_agree_on_the_sign": "yes"}, "the wurtzite phase's gap, in eV": {"r²SCAN+rVV10": -0.03, "r²SCAN": -0.02, "PBEsol": -0.02, "LDA": -0.03, "HSE06": -0.04, "methods_agree_on_the_sign": "too close to tell"}, "the wurtzite phase's last filled and first empty levels, in eV": {"HSE06": [-0.03, -0.06]}}, "phases": {"wurtzite": {"search": "PET-MAD relaxed 51 starts, of which 51 kept this phase, and r²SCAN+rVV10 refined 2.", "r²SCAN+rVV10": {"a_A": 3.28, "c_A": 5.202, "c_over_a": 1.586, "mean_u": 0.3842, "least_and_most_buckling_of_a_column_A": [0.47, 0.66], "volume_per_cation_site_A3": 24.23, "by_element": {"Ga": {"coordination": 4.0, "bond_A": 1.957, "bader_charge_e": 1.65}, "Sc": {"coordination": 4.0, "bond_A": 2.077, "bader_charge_e": 1.89}, "Y": {"coordination": 4.0, "bond_A": 2.197, "bader_charge_e": 1.97}, "N": {"coordination": 3.9, "bond_A": 1.983, "bader_charge_e": -1.71}}}, "r²SCAN": {"a_A": 3.286, "c_A": 5.217}, "PBEsol": {"a_A": 3.281, "c_A": 5.205}, "LDA": {"a_A": 3.251, "c_A": 5.157}, "gap_eV": {"r²SCAN+rVV10": 2.8, "r²SCAN": 2.81, "PBEsol": 2.36, "LDA": 2.56, "HSE06": 3.62}}, "layered hexagonal (held flat)": {"r²SCAN+rVV10": {"a_A": 3.43, "c_A": 4.574, "c_over_a": 1.333, "mean_u": 0.5, "least_and_most_buckling_of_a_column_A": [0.0, 0.0], "volume_per_cation_site_A3": 23.3, "by_element": {"Ga": {"coordination": 3.9, "bond_A": 1.99, "bader_charge_e": 1.68}, "Sc": {"coordination": 4.6, "bond_A": 2.12, "bader_charge_e": 1.9}, "Y": {"coordination": 4.7, "bond_A": 2.223, "bader_charge_e": 1.97}, "N": {"coordination": 4.1, "bond_A": 2.023, "bader_charge_e": -1.74}}}, "r²SCAN": {"a_A": 3.433, "c_A": 4.601}, "PBEsol": {"a_A": 3.433, "c_A": 4.571}, "LDA": {"a_A": 3.404, "c_A": 4.523}, "gap_eV": {"r²SCAN+rVV10": 1.95, "r²SCAN": 1.93, "PBEsol": 1.51, "LDA": 1.72, "HSE06": 2.71}, "last_filled_and_first_empty_levels'_shifts_from_the_wurtzite_phase_eV": {"HSE06": [0.82, -0.09]}}, "rock salt": {"search": "PET-MAD relaxed 51 starts, of which 51 kept this phase, and r²SCAN+rVV10 refined 2.", "r²SCAN+rVV10": {"a_A": 4.307, "volume_per_cation_site_A3": 19.97, "by_element": {"Ga": {"coordination": 5.9, "bond_A": 2.129, "bader_charge_e": 1.71}, "Sc": {"coordination": 5.9, "bond_A": 2.195, "bader_charge_e": 1.92}, "Y": {"coordination": 5.9, "bond_A": 2.265, "bader_charge_e": 2.0}, "N": {"coordination": 5.9, "bond_A": 2.146, "bader_charge_e": -1.77}}}, "r²SCAN": {"a_A": 4.316}, "PBEsol": {"a_A": 4.309}, "LDA": {"a_A": 4.271}, "gap_eV": {"r²SCAN+rVV10": 1.9, "r²SCAN": 1.87, "PBEsol": 1.37, "LDA": 1.43, "HSE06": 2.63}, "last_filled_and_first_empty_levels'_shifts_from_the_wurtzite_phase_eV": {"HSE06": [0.58, -0.41]}}, "zinc blende": {"search": "PET-MAD relaxed 51 starts, of which 51 kept this phase, and r²SCAN+rVV10 refined 2.", "r²SCAN+rVV10": {"a_A": 4.599, "volume_per_cation_site_A3": 24.32, "by_element": {"Ga": {"coordination": 4.0, "bond_A": 1.961, "bader_charge_e": 1.62}, "Sc": {"coordination": 4.0, "bond_A": 2.069, "bader_charge_e": 1.88}, "Y": {"coordination": 4.0, "bond_A": 2.191, "bader_charge_e": 1.95}, "N": {"coordination": 3.9, "bond_A": 1.985, "bader_charge_e": -1.7}}}, "r²SCAN": {"a_A": 4.609}, "PBEsol": {"a_A": 4.601}, "LDA": {"a_A": 4.559}, "gap_eV": {"r²SCAN+rVV10": 2.71, "r²SCAN": 2.71, "PBEsol": 2.26, "LDA": 2.46, "HSE06": 3.55}, "last_filled_and_first_empty_levels'_shifts_from_the_wurtzite_phase_eV": {"HSE06": [-0.14, -0.21]}}}, "r²SCAN+rVV10_structure_of_the_wurtzite_phase": {"cell_A": [[9.839, 0.0, 0.0], [0.0, 11.361, 0.0], [0.0, 0.0, 10.404]], "fractional_positions": {"Ga": "0.9988 0.0042 0.0004; 0.1639 0.2500 0.0011; 0.9995 0.1635 0.2509; 0.1633 0.4068 0.2488; 0.9947 0.0008 0.5011; 0.1565 0.2521 0.5016; 0.9956 0.1686 0.7516; 0.1619 0.4149 0.7527; 0.9986 0.4926 0.9964; 0.1620 0.9217 0.2537; 0.9958 0.4968 0.5092; 0.1597 0.7525 0.5125; 0.9923 0.6640 0.7523; 0.1611 0.9225 0.7484; 0.3329 0.1729 0.2602; 0.5020 0.4127 0.2547; 0.5076 0.2498 0.5016; 0.3332 0.4970 0.0051; 0.5017 0.7486 0.9960; 0.5058 0.9210 0.2546; 0.5090 0.7513 0.5037; 0.5029 0.9148 0.7471; 0.8347 0.2476 0.0000; 0.6667 0.1635 0.2562; 0.6723 0.9986 0.5037; 0.8341 0.2491 0.5036; 0.6735 0.1648 0.7488; 0.8350 0.4154 0.7531; 0.6662 0.5018 0.9985; 0.8329 0.7514 0.9969; 0.8321 0.9235 0.2526; 0.6752 0.5015 0.5042; 0.8335 0.7510 0.5074; 0.6741 0.6698 0.7526; 0.8387 0.9172 0.7497", "Sc": "0.1637 0.7535 0.9820; 0.3309 0.0013 0.0082; 0.5025 0.2537 0.0013; 0.3331 0.9964 0.4841; 0.3294 0.1644 0.7396; 0.5046 0.4181 0.7431; 0.3356 0.6739 0.2452; 0.3286 0.4966 0.4879; 0.3358 0.6660 0.7415; 0.6718 0.9959 0.9952; 0.8307 0.4070 0.2470; 0.6637 0.6713 0.2454", "Y": "0.0019 0.6679 0.2485", "N": "0.9993 0.0018 0.1902; 0.1659 0.2437 0.1911; 0.9968 0.1645 0.4396; 0.1498 0.4117 0.4362; 0.9978 0.0051 0.6886; 0.1519 0.2542 0.6883; 0.9989 0.1690 0.9405; 0.1675 0.4150 0.9415; 0.0054 0.4838 0.1811; 0.1760 0.7680 0.1789; 0.9987 0.6636 0.4624; 0.1500 0.9111 0.4411; 0.9988 0.4988 0.6975; 0.1544 0.7552 0.7040; 0.9878 0.6568 0.9431; 0.1587 0.9293 0.9343; 0.3339 0.0055 0.2167; 0.5012 0.2476 0.2032; 0.3313 0.1802 0.4505; 0.5144 0.4144 0.4453; 0.3333 0.9876 0.6858; 0.5114 0.2433 0.6895; 0.3273 0.1716 0.9402; 0.5000 0.4259 0.9421; 0.3316 0.4899 0.1994; 0.4999 0.7646 0.1830; 0.3321 0.6791 0.4521; 0.5159 0.9121 0.4413; 0.3227 0.4924 0.6852; 0.5147 0.7521 0.6899; 0.3410 0.6595 0.9446; 0.4972 0.9096 0.9343; 0.6661 0.0034 0.1962; 0.8321 0.2345 0.1876; 0.6703 0.1639 0.4447; 0.8345 0.4145 0.4482; 0.6711 0.9989 0.6936; 0.8338 0.2509 0.6913; 0.6751 0.1686 0.9352; 0.8304 0.4131 0.9428; 0.6584 0.4967 0.1858; 0.8254 0.7667 0.1822; 0.6716 0.6656 0.4462; 0.8340 0.9154 0.4421; 0.6808 0.5076 0.6919; 0.8349 0.7534 0.6945; 0.6688 0.6675 0.9423; 0.8467 0.9123 0.9354"}}, "run_times": ["one phase's search with PET-MAD, and its r²SCAN+rVV10 relaxations in our DFT code, 6 runs (96 atoms): 119 to 219 s each on 8 vCPUs (AMD EPYC, Intel Xeon).", "one route's r²SCAN+rVV10 relaxations and elastic bands in our DFT code, with starts and steps from PET-MAD (96 atoms): 1,480 s on 8 vCPUs (Intel Xeon).", "r²SCAN+rVV10 single points in our DFT code, with a search for lower electronic states and Bader charges (96 atoms): 1,112 s on 8 vCPUs (Intel Xeon).", "the phases, bands and saddle relaxed again in r²SCAN, in our DFT code, with steps from PET-MAD (96 atoms): 739 s on 8 vCPUs (Intel Xeon).", "r²SCAN single points in our DFT code, with a search for lower electronic states (96 atoms): 726 s on 8 vCPUs (Intel Xeon).", "the phases, bands and saddle relaxed again in PBEsol, in our DFT code, with steps from PET-MAD (96 atoms): 516 s on 8 vCPUs (Intel Xeon).", "PBEsol single points in our DFT code, with a search for lower electronic states (96 atoms): 130 s on 8 vCPUs (Intel Xeon).", "the phases, bands and saddle relaxed again in LDA, in our DFT code, with steps from PET-MAD (96 atoms): 543 s on 8 vCPUs (Intel Xeon).", "LDA single points in our DFT code, with a search for lower electronic states (96 atoms): 161 s on 8 vCPUs (Intel Xeon).", "HSE06 single points in our DFT code, with a search for lower electronic states (96 atoms): 2,367 s on 16 vCPUs (Intel Xeon)."]}